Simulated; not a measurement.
{"formula": "K4Sr2TiP4", "space_group": "Cc", "property": "band gap", "method": {"name": "HSE06, without phonons or spin–orbit coupling, but for the values that name the coupling", "program": "dft", "known_error": "In our tests on 150 semiconductors to which it gave 1 to 4 eV, HSE06 missed the measured gap by 0.3 eV on average, and was up to about 1 eV too narrow in ionic ones."}, "notes": ["Coordinates of k are in the reciprocal axes of the conventional cell."], "values": {"band_gap_eV": 2.14, "gap_type": "indirect", "valence_top_at": "Γ", "conduction_bottom_at": "zone-boundary point k = (0, 1, 0)", "least_direct_gap_eV": 2.2, "least_direct_gap_at": "Γ", "band_gap_with_spin_orbit_eV": 2.14}, "structure": {"cell": {"a": 10.043, "b": 17.221, "c": 7.552, "beta": 93.63}, "sites": [["K", "4a", 0, 0.0698, 0], ["K", "4a", 0.0171, 0.2649, 0.852], ["K", "4a", 0.0995, 0.4277, 0.5712], ["K", "4a", 0.3032, 0.3573, 0.0413], ["Sr", "4a", 0.1041, 0.233, 0.3437], ["Sr", "4a", 0.3084, 0.0267, 0.358], ["Ti", "4a", 0.3056, 0.1649, 0.7456], ["P", "4a", 0.003, 0.4021, 0.1626], ["P", "4a", 0.1158, 0.0972, 0.6112], ["P", "4a", 0.294, 0.157, 0.0649], ["P", "4a", 0.3123, 0.295, 0.6409]], "relaxed_in": "r²SCAN+rVV10", "starting_structure": "a calculated one from the Open Quantum Materials Database"}, "ground_state": {"method": "r²SCAN+rVV10", "program": "dft", "energy_above_hull_meV_per_atom": 0, "band_gap_eV": 1.64, "magnetic_order": "none"}, "notes_on_the_results": {"notes": ["Spin–orbit coupling doesn't change the gap in r²SCAN on this structure, and so is taken not to change HSE06's."]}, "run_times": {"this_property": ["HSE06 single point with band energies (22 atoms, 3×3×3 k-mesh, bands at 6 k-points): 74 s on 32 vCPUs (Intel Xeon).", "r²SCAN single point (22 atoms, 16 k-points): 29 s on 4 vCPUs (Intel Xeon).", "r²SCAN single point (22 atoms, 72 k-points): 35 s on 16 vCPUs (Intel Xeon).", "r²SCAN single point with band energies, 2 runs (22 atoms, 16 k-points): 15 s (bands at 49 k-points) and 23 s (bands at 25 k-points) on 16 vCPUs.", "r²SCAN+SOC single point with band energies (22 atoms, 16 k-points, with a search for the band edges over many further k-points): 5.0 min on 16 vCPUs (Intel Xeon).", "Together these used 2.3 vCPU-hours.", "Of these, the runs added for a study of the band edges with spin–orbit coupling (methods run: r²SCAN, r²SCAN+SOC) used 1.7 vCPU-hours.", "A calculation may also rest on runs that weren't added for it."]}}